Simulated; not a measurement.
{"formula": "La2RuSe", "space_group": "P4mm", "property": "optical response and colour of a metal", "method": {"name": "r²SCAN+rVV10", "program": "dft", "known_error": "In our tests on 21 metals, its reflectance near 633 nm missed the measured one by 4 percentage points in the median, but by 19 to 28 in copper, TiN and AuAl₂, and in an earlier test by 38 in VN."}, "notes": ["The spectrum is that of independent particles, without local fields or spin–orbit coupling. The free electrons' damping isn't calculated, but taken as 0.1 eV. The transitions between bands are smeared by 0.1 eV, and their lifetimes, which would smooth peaks and dips, are left out.", "A reflectance is a flat surface's at normal incidence, and the colour is that of its mirror reflection in daylight. They and ε are means over polarisations. The film is free-standing and has that mean ε, and the sunlight is AM1.5G. The sphere is far smaller than the wavelength, and a value for a range is a mean over photon energy. The dip is the lowest clear local minimum from 390 to 750 nm, and its place is only rough.", "r²SCAN+rVV10 misplaces the f levels of La, so the transitions from or to them are unreliable.", "The lowest plasmon is taken as the first energy at which ε₁ rises through zero with an ε₂ under 2, or under 5 if that zero is sharp. The strongest peak of energy loss can lie far higher. Over 8 eV ε₁ often grazes zero, so the plasmon can be many eV wide, and another zero could have counted. Its energy hasn't been tested against measurement."], "values": {"unscreened_plasma_energy_of_free_electrons_eV": 2.11, "least_unscreened_plasma_energy_over_polarisations_eV": 1.83, "polarisation_of_plasmon_and_onset": "across c", "lowest_plasmon_eV": 10.65, "interband_onset_eV": null, "reflectance_percent": {"450 nm": 28, "550 nm": 36, "633 nm": 46, "650 nm": 48}, "permittivity_at_633_nm": {"ε1": -0.84, "ε2": 12}, "dip_in_reflectance": {"wavelength_nm": 460, "reflectance_percent": 28}, "interband_ε2": {"0.5 eV": 26, "0.75 eV": 23, "1 eV": 22, "1.25 eV": 23, "1.5 eV": 20, "2 eV": 11, "3 eV": 9.3, "5 eV": 6.7}, "plasmonic_quality_−ε1/ε2_at_633_nm": 0.07, "colour_CIELAB": {"L*": 67, "a*": 6, "b*": 11, "C*": 12}, "sunlight_absorbed_by_an_opaque_piece_percent": 54, "daylight_through_a_10_nm_film_percent": 45, "width_of_hyperbolic_range_eV": 0.0, "absorption_of_a_small_sphere_in_water_um2_per_um3": {"400 to 700 nm": 18, "700 to 1350 nm": 5.9}, "mean_interband_ε2_from_800_to_2500_nm": 23}, "structure": {"cell": {"a": 4.282, "c": 6.023}, "sites": [["La", "1a", 0, 0, 0], ["La", "1b", 0.5, 0.5, 0.4291], ["Ru", "1a", 0, 0, 0.3891], ["Se", "1b", 0.5, 0.5, 0.9261]], "relaxed_in": "r²SCAN+rVV10", "starting_structure": "a calculated one from the Alexandria database"}, "ground_state": {"method": "r²SCAN+rVV10", "program": "dft", "energy_above_hull_meV_per_atom": 76, "magnetic_order": "none"}, "notes_on_the_results": {"notes": ["The free electrons' plasma energy is 2.11 eV (2.2 across c and 1.8 along c). The plasmon is given for light polarised across c, where the crystal conducts best. That polarisation's ε₁ first rises through zero at 0.31 eV, but with an ε₂ of 36 that is too damped to count as a plasmon. The lowest zero that is sharp, or has little loss, is the plasmon at 10.65 eV.", "Up to 8 eV, the mean ε₂ of the transitions between bands has local peaks of 27 at 0.6 eV, 12 at 3.4 eV and 8.8 at 5.7 eV. For light polarised across c, the ε₂ of the transitions between bands is already over 1 at 0.3 eV, the lowest energy that is looked at, so no onset is given. A clear window, in which it stays under 1 just above the plasmon, is looked for only where the plasmon lies under 5 eV.", "At 633 nm, depending on the polarisation, it reflects 44% across c and 51% along c, a contrast of 7 points.", "Between 0.5 and 5 eV, a small sphere of it in water absorbs with its most prominent peak at 2.44 eV, where its cross-section for each volume is 21 μm² per μm³ and ε is 2.1 + 7.3i for the polarisation that absorbs most. By 5 eV that cross-section has risen further, to 46. The sphere's plasmon needs ε₁ near −3.5 and a small ε₂.", "From 1.33 eV to 1.82 eV, ε₁ is negative for one polarisation and positive for another, and that is the widest of several such stretches. But to count as hyperbolic it has to be larger in size than ε₂ in both, and no such range is 0.05 eV wide. Within that stretch it comes nearest at 1.60 eV, where ε is −4.0 + 16i across c and 13 + 25i along c."]}, "run_times": {"this_property": ["r²SCAN+rVV10 single point with independent-particle optics (4 atoms, 490 k-points, 245-point k-mesh for the optics, 88 bands, k·p interpolation between the k-points): 40 s on 4 vCPUs (AMD EPYC)."]}}